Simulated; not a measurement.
{"formula": "Cs2P3", "space_group": "Fddd", "property": "refractive index and optical absorption", "method": {"name": "r²SCAN+rVV10 by independent particles, moved to HSE06's gap, without excitons, local fields, phonons or spin–orbit coupling", "program": "dft", "known_error": "In our tests on 54 crystals with direct gaps over 1.2 eV, it missed the refractive index measured below the gap by 3% on average, while Abbe numbers were about a quarter too high, and absorption near the edge was often only half the measured."}, "notes": ["Local fields, which are strong in a molecule or a molecular ion, would lower the index most along its bonds, and can halve the birefringence.", "The onsets share the error of HSE06's gap. In our tests on 150 semiconductors to which it gave 1 to 4 eV, HSE06 missed the measured gap by 0.3 eV on average, and was up to about 1 eV too narrow in ionic ones.", "Coordinates of k are in the reciprocal axes of the conventional cell.", "The remaining notes are on the crystal's structure and ground state.", "The gap in r²SCAN+rVV10 is typically 20 to 30% too narrow, by our tests."], "values": {"refractive_index_at_long_wavelengths": 2.45, "electronic_permittivity": 5.99, "refractive_index_at_589_nm": 3.28, "refractive_index_at_589_nm_by_polarisation": {"along a": 4.45, "along b": 2.87, "along c": 2.34}, "birefringence_at_long_wavelengths": 0.555, "birefringence_at_589_nm": 2.104, "abbe_number": null, "onset_of_direct_absorption_at_1_per_μm_eV": 1.9, "onset_above_band_gap_eV": 0.2, "onset_of_direct_absorption_at_10_per_μm_eV": 1.95, "direct_absorption_at_589_nm_per_μm": 23, "efficiency_of_an_ideal_solar_cell_0.5_μm_thick_by_direct_absorption_percent": 22.1}, "structure": {"origin_choice": 2, "cell": {"a": 8.71, "b": 16.038, "c": 20.124}, "sites": [["Cs", "16g", 0.125, 0.125, 0.253], ["Cs", "16g", 0.125, 0.125, 0.4829], ["P", "16f", 0.125, 0.4917, 0.125], ["P", "32h", 0.0898, 0.3079, 0.8767]], "relaxed_in": "r²SCAN+rVV10", "starting_structure": "a calculated one from the Open Quantum Materials Database"}, "ground_state": {"method": "r²SCAN+rVV10", "program": "dft", "energy_above_hull_meV_per_atom": 0, "magnetic_order": "none"}, "notes_on_the_results": {"notes": ["Every transition is moved up by 0.38 eV, which makes the least direct gap 1.81 eV, as in HSE06. The band gap in HSE06 is 1.70 eV, and without phonons nothing is absorbed between the two.", "The transition across r²SCAN+rVV10's least direct gap, at a point near k = (0, 0, 0.46), is forbidden or nearly so: its Kane energy 2|p|²/m is under 0.01 eV. The first transition at that point whose mean Kane energy is 1 eV or more lies 2.24 eV higher.", "The polarisations' onsets lie close together: their spread, from where one reaches 1 per μm to where all do, is 0.04 eV.", "Up to 9 eV, the mean ε₂, smoothed by 0.1 eV, has peaks of 8.4 at 2.2 eV, 7.1 at 4.8 eV, 8.0 at 5.5 eV and 5.7 at 8.0 eV.", "Light of 589 nm lies above the direct gap, so the index there is the real part of a complex one, which we haven't tested and which can change fast with the wavelength. The mean index doesn't rise from 656 nm to 486, where it is 3.46 and 1.77, so it has no Abbe number.", "Sunlight (AM1.5G) offers 22.4 mA/cm² above the band gap of 1.70 eV, of which a film 500 nm thick on a mirror, with no reflection at its front, absorbs 17.2 by direct transitions. With only the radiative loss of a perfect absorber with that gap, a film's efficiency would be 22.1%."]}, "run_times": {"this_property": ["HSE06 single point with band energies (20 atoms, 3×3×3 k-mesh, bands at 8 k-points): 38 s on 32 vCPUs (Intel Xeon).", "r²SCAN+rVV10 single point with independent-particle optics (20 atoms, 32 k-points, 16-point k-mesh for the optics, 186 bands, k·p interpolation between the k-points): 3.3 min on 4 vCPUs (Intel Xeon).", "r²SCAN+rVV10 single point with independent-particle optics (20 atoms, 32 k-points, 1 k-point for the optics, 34 empty bands): 91 s on 4 vCPUs (Intel Xeon).", "Together these used 40 vCPU-minutes."]}}